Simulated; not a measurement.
{"formula": "Mg7Si8O22(O2)", "space_group": "C2/m", "property": "band gap", "method": {"name": "HSE06, without phonons or spin–orbit coupling, but for the values that name the coupling", "program": "dft"}, "notes": ["HSE06's band edges were sought on its k-mesh, at points where the ground state's bands lie at or near their edges, and where its own levels pointed to a narrower gap. So a place that symmetry doesn't fix is usually taken from those bands, and is only rough.", "Coordinates of k are in the reciprocal axes of the conventional cell."], "structure": {"cell": {"a": 9.611, "b": 18.12, "c": 5.268, "beta": 100.28}, "sites": [["Mg", "2a", 0, 0, 0], ["Mg", "4g", 0, 0.1799, 0], ["Mg", "4h", 0, 0.0999, 0.5], ["Mg", "4h", 0, 0.2638, 0.5], ["Si", "8j", 0.2062, 0.3288, 0.2451], ["Si", "8j", 0.2179, 0.4155, 0.7543], ["O", "4i", 0.0673, 0, 0.6089], ["O", "4i", 0.3351, 0, 0.2918], ["O", "8j", 0.1119, 0.0896, 0.1893], ["O", "8j", 0.1178, 0.254, 0.2207], ["O", "8j", 0.1221, 0.1786, 0.7038], ["O", "8j", 0.1526, 0.3654, 0.5018], ["O", "8j", 0.157, 0.3822, -0.0025]], "relaxed_in": "r²SCAN", "starting_structure": "a calculated one from the Alexandria database"}, "values": {"band_gap_eV": 5.68, "gap_type": "direct", "valence_top_at": "near k = (0.43, 0, 0.06)", "conduction_bottom_at": "near k = (0.43, 0, 0.06)", "least_direct_gap_eV": 5.68, "band_gap_with_spin_orbit_eV": 5.68}, "ground_state": {"method": "r²SCAN", "program": "dft", "energy_above_hull_meV_per_atom": 50, "band_gap_eV": 4.02, "magnetic_order": "none"}, "notes_on_the_results": {"notes": ["The valence bands are as high at the zone-boundary point k = (0, 1, 0), to within 0.01 eV.", "Spin–orbit coupling doesn't change the gap in r²SCAN on this structure, and so is taken not to change HSE06's."], "on_the_method": {"known_error": "In our tests on crystals other than halides to which it gave 4 to 6 eV, HSE06 missed 14 measured band gaps by 0.4 eV on average, nearly always too narrow, and 28 edges of absorption by as much, either way."}}, "run_times": {"this_property": ["HSE06 single point with band energies (39 atoms, 10 k-points, bands at 5 k-points): 27 s on 16 vCPUs (AMD EPYC).", "r²SCAN+SOC single point with band energies (39 atoms, 24 k-points, with a search for the band edges over many further k-points): 33 s on 16 vCPUs (AMD EPYC).", "Together these used 16 vCPU-minutes.", "Of these, the runs added for a study of the band edges with spin–orbit coupling (methods run: r²SCAN+SOC) used 8.8 vCPU-minutes.", "A calculation may also rest on runs that weren't added for it."]}}